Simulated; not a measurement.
{"formula": "C15H10Cl2N2O2", "space_group": "P-1", "property": "spin–orbit splittings at the band edges", "method": {"name": "r²SCAN with spin–orbit coupling", "program": "dft", "known_error": "In our tests on 11 semiconductors with no atom heavier than tellurium, r²SCAN's split-off energies were typically 5% under the measured ones (in Carrier and Wei, arXiv:cond-mat/0403409), while its gaps are usually too narrow, and its spin splittings have had only one test against measurement (Sakano et al., arXiv:1205.3005)."}, "notes": ["The bands, and so the gap, were made self-consistent with spin–orbit coupling, with no atom moved.", "The crystal has an inversion, which with time reversal keeps every level twofold, so no band's spins are split.", "Coordinates of k are in the reciprocal axes of the conventional cell.", "The remaining notes are on the crystal's structure and ground state.", "In a crystal of molecules, the gap in r²SCAN+rVV10 was typically 35 to 45% narrower than by G₀W₀ in our tests."], "values": {"r²SCAN_gap_without_the_coupling_eV": 2.08, "r²SCAN_gap_with_the_coupling_eV": 2.08, "valence_top_at": "zone-boundary point k = (0.5, 0, 0)", "conduction_bottom_at": "near k = (0.01, −0.47, 0.08)", "valence_spin_splitting_meV": 0, "valence_spin_splitting_coefficient_α_eV_Å": 0, "conduction_spin_splitting_meV": 0, "conduction_spin_splitting_coefficient_α_eV_Å": 0}, "structure": {"cell": {"a": 6.258, "b": 6.912, "c": 16.387, "alpha": 81.94, "beta": 84.55, "gamma": 73.59}, "sites": [["C", "2i", 0.0045, 0.3635, 0.4223], ["C", "2i", 0.0628, 0.7615, 0.9064], ["C", "2i", 0.0978, 0.4718, 0.2796], ["C", "2i", 0.1198, 0.4112, 0.7288], ["C", "2i", 0.1143, 0.8967, 0.761], ["C", "2i", 0.1196, 0.7165, 0.9879], ["C", "2i", 0.1595, 0.3581, 0.3552], ["C", "2i", 0.1834, 0.0045, 0.611], ["C", "2i", 0.1996, 0.837, 0.8452], ["C", "2i", 0.2133, 0.5172, 0.5858], ["C", "2i", 0.2746, 0.4066, 0.6614], ["C", "2i", 0.2696, 0.8928, 0.6877], ["C", "2i", 0.3165, 0.7493, 0.0081], ["C", "2i", 0.398, 0.8664, 0.8668], ["C", "2i", 0.456, 0.8229, 0.9484], ["H", "2i", 0.0129, 0.6589, 0.0355], ["H", "2i", 0.0067, 0.0936, 0.6145], ["H", "2i", 0.0555, 0.2725, 0.4801], ["H", "2i", 0.0902, 0.2605, 0.1116], ["H", "2i", 0.171, 0.3234, 0.7873], ["H", "2i", 0.2199, 0.4658, 0.2281], ["H", "2i", 0.3342, 0.5121, 0.5338], ["H", "2i", 0.4212, 0.1528, 0.4218], ["H", "2i", 0.3934, 0.1507, 0.0339], ["H", "2i", 0.5066, 0.9268, 0.821], ["O", "2i", 0.0881, 0.0496, 0.2472], ["O", "2i", 0.2975, 0.0045, 0.5454], ["N", "2i", 0.3773, 0.2359, 0.3657], ["N", "2i", 0.4776, 0.7791, 0.6962], ["Cl", "2i", 0.3873, 0.703, 0.11], ["Cl", "2i", 0.4538, 0.7393, 0.3262]], "relaxed_in": "r²SCAN+rVV10", "starting_structure": "a measured one from the Crystallography Open Database"}, "ground_state": {"method": "r²SCAN+rVV10", "program": "dft", "energy_above_hull_meV_per_atom": 356, "magnetic_order": "none"}, "notes_on_the_results": {"notes": ["Without the coupling, neither edge is a threefold level that lies clear of the other bands, so no split-off energy is given.", "The remaining notes are on the crystal's structure and ground state.", "Its volume ends 7% smaller than in the measured structure from which it began. The calculation leaves out thermal and zero-point expansion."]}, "run_times": {"this_property": ["r²SCAN single point, 2 runs (62 atoms): 16 s (16 k-points) and 46 s (60 k-points) on 16 vCPUs (Intel Xeon).", "r²SCAN single point with band energies, 3 runs (62 atoms, 16 k-points): from 6 s (bands at 15 k-points) to 50 s (bands at 70 k-points) on 16 vCPUs, summing to 89 s.", "r²SCAN+SOC single point with band energies (62 atoms, 16 k-points, with a search for the band edges over many further k-points): 17 s on 16 vCPUs (AMD EPYC).", "Together these used 45 vCPU-minutes."]}}